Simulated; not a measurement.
{"formula": "Ba2MnTiO6", "space_group": "R-3m", "property": "magnetic ground state among collinear orders", "method": {"name": "r²SCAN+U (U = 1.7 eV on Mn and 1.4 eV on Ti)", "program": "dft", "known_error": "On oxides and halides with a U in our tests, it told rightly whether a magnet has a net moment or is an antiferromagnet in 158 of 184, missed measured ordered moments by 0.3 μB on average, and gave an order to 10 of 11 that really have none. Its competing phases and elements may have used one too. Put on one zero, their energies agreed within 0.13 meV per atom in nine of ten, but about one magnetic run in fifty ended in another state."}, "notes": ["The moments are spins alone, and a site's is that within a sphere whose radius is about 0.4 of its atom's shortest bond.", "A label such as Mn1 counts that element's sites, in the structure's order.", "In our tests on oxides, the gap in r²SCAN with a U missed measured ones by 0.5 eV on average, and was about as often too wide as too narrow."], "caution": "Some of these results are doubtful; see the notes after them.", "structure": {"cell": {"a": 5.694, "c": 27.866}, "sites": [["Ba", "6c", 0, 0, 0.1296], ["Ba", "6c", 0, 0, 0.2849], ["Mn", "3a", 0, 0, 0], ["Mn", "3b", 0, 0, 0.5], ["Ti", "6c", 0, 0, 0.4069], ["O", "18h", 0.1484, 0.8516, 0.4566], ["O", "18h", 0.1629, 0.8371, 0.039]], "relaxed_in": "r²SCAN+U (U = 1.7 eV on Mn and 1.4 eV on Ti)", "starting_structure": "a calculated one from the Materials Project"}, "values": {"magnetic_order": "antiferromagnetic", "kind_of_order_is_decided_in_this_method": true, "net_moment_μB_per_formula_unit": 0.0, "site_moments_μB": {"Mn1": [2.65, -2.65], "Mn2": [2.55, -2.55]}, "list_of_orders": [{"order": "the ground state's order (spins opposed in 2/3 of the Mn1–Mn2 pairs at 5.69 Å, 2/3 of the Mn1–Mn1 pairs at 5.69 Å and 2/3 of the Mn2–Mn2 pairs at 5.69 Å)", "energy_meV_per_magnetic_atom": -6.4}, {"order": "spins opposed in half of the Mn1–Mn2 pairs at 5.69 Å, 2/3 of the Mn1–Mn1 pairs at 5.69 Å and 2/3 of the Mn2–Mn2 pairs at 5.69 Å", "energy_meV_per_magnetic_atom": -5.9}, {"order": "spins opposed in 1/3 of the Mn1–Mn2 pairs at 5.69 Å, 2/3 of the Mn1–Mn1 pairs at 5.69 Å and 2/3 of the Mn2–Mn2 pairs at 5.69 Å", "energy_meV_per_magnetic_atom": -5.3}, {"order": "spins opposed in all of the Mn1–Mn2 pairs at 5.69 Å, none of the Mn1–Mn1 pairs at 5.69 Å and none of the Mn2–Mn2 pairs at 5.69 Å", "energy_meV_per_magnetic_atom": -2.5}, {"order": "parallel spins", "energy_meV_per_magnetic_atom": 0}]}, "ground_state": {"method": "r²SCAN+U", "program": "dft", "energy_above_hull_meV_per_atom": 26}, "notes_on_the_results": {"notes": ["By their coarse meshes of k-points, the list's energies can be several meV off.", "The crystal lies 26 meV per atom above another structure of this formula, one from our own calculations in space group R3m.", "Spins are opposed in 2/3 of the Mn1–Mn2 pairs at 5.69 Å and in 2/3 of the Mn1–Mn1 pairs at 5.69 Å. The spins form alternating (110) layers, 2.8 Å apart.", "This is the lowest state found from eight collinear starts. The list's distances and energies, per Mn, are from rougher runs with fewer k-points, on the structure relaxed from parallel spins. With the full k-points, and relaxed only where that promised a gain, this state lies 6.4 meV per Mn below parallel spins. Relaxing this order promised next to no gain, so its structure is the one to which the parallel start relaxed. The list leaves out further states, from −5.1 up."]}}